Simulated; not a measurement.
{"formula": "LaNbRuGe2", "space_group": "I-4m2", "property": "Mössbauer parameters", "of": {"nucleus": "99Ru"}, "method": {"name": "r²SCAN", "program": "dft", "known_error": "In our tests its isomer shifts missed 11 measured ones by 0.06 mm/s on average, of a range of 1.9."}, "notes": ["The parameters are for atoms at rest. Velocities are for the γ ray of 89.4 keV. The coupling is eQVzz, for the excited level's tabulated quadrupole moment Q of +231 mb (Stone, IAEA, INDC(NDS)-0833, 2021).", "The isomer shift is against Ru metal, from the density at the nucleus by a straight line that is fitted to the measured shifts of 11 sites. Four of those are complex ions, which we calculated in salts of our own choice. We haven't compared this nucleus's calculated couplings with measured ones."], "structure": {"cell": {"a": 4.14, "c": 11.536}, "sites": [["La", "2a", 0, 0, 0], ["Nb", "2c", 0, 0.5, 0.25], ["Ru", "2d", 0, 0.5, 0.75], ["Ge", "4e", 0, 0, 0.3842]], "relaxed_in": "r²SCAN", "starting_structure": "a calculated one from the Alexandria database"}, "values": {"sites": {"Ru": {"isomer_shift_mm_per_s": -0.43, "quadrupole_coupling_mm_per_s": 0.52, "Vzz_1e21_V_per_m2": 6.68, "asymmetry": 0, "Vzz_axis": "along c"}}}, "ground_state": {"method": "r²SCAN", "program": "dft", "energy_above_hull_meV_per_atom": 103, "magnetic_order": "none"}, "notes_on_the_results": {"notes": ["By Löwdin's projections, Ru's d orbitals hold 7.37 electrons, and dxy + dx²−y² − (dxz + dyz)/2 − dz² is +0.03, with z along the axis of Vzz. These counts move charge from anions to cations, so they compare only between sites with like neighbours, and to about 0.03 electron. A positive imbalance makes Vzz more positive, but uneven p orbitals, which aren't counted, often outweigh it."]}, "run_times": {"this_property": ["r²SCAN single point with electric field gradients, 2 runs (5 atoms): 40 s (1,944 k-points) and 41 s (4,000 k-points) on 4 vCPUs (AMD EPYC).", "r²SCAN single point (5 atoms, 864 k-points): 17 s on 4 vCPUs (AMD EPYC).", "Together these used 6.5 vCPU-minutes."]}}